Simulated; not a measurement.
{"formula": "C16H12F4N2O3S", "space_group": "P-1", "property": "relaxed structure and formation energy", "method": {"name": "r²SCAN+rVV10", "program": "dft", "known_error": "On molecular and organic crystals with hydrogen in our tests, none with a Hubbard U, it put 14 formation energies 0.1 eV per atom below their measured enthalpies, and made volumes 5% too small, on average. Its competing phases and elements may have used any of our builds. Put on one zero, their energies agreed within 0.13 meV per atom in nine of ten, but about one magnetic run in fifty ended in another state."}, "notes": ["The hull is built from a list of measured and predicted phases of these elements, in the same method. Most of those were relaxed by a learned potential and then loosely by DFT, which in a few left the potential's cell as it was.", "The formation energy leaves out zero-point energy, which matters with so much hydrogen, and in our tests those of compounds rich in N–H bonds lay 0.06 to 0.19 eV per atom below their measured enthalpies.", "The cohesive energy is relative to free atoms, and not to free molecules.", "An organic compound can lie far above the hull and still keep, since its bonds change only over high barriers.", "The groups are judged by their atoms' distances, and leave out bonds to metals.", "A label such as C1 counts that element's sites, in the structure's order.", "The formation energy is relative to graphite, H₂ molecules, O₂ molecules, N₂ molecules, orthorhombic S₈ and F₂ molecules.", "Our list of phases has no other structure of this formula, so none was compared.", "In a crystal of molecules, the gap in r²SCAN+rVV10 was typically 35 to 45% narrower than by G₀W₀ in our tests."], "structure": {"cell": {"a": 6.532, "b": 10.367, "c": 12.081, "alpha": 77.43, "beta": 79.48, "gamma": 72.45}, "sites": [["C", "2i", -0.0087, 0.4735, 0.3438], ["C", "2i", 0.084, 0.3337, 0.3446], ["C", "2i", 0.1115, 0.5566, 0.36], ["C", "2i", 0.2087, 0.5922, 0.0636], ["C", "2i", 0.2421, 0.9291, 0.378], ["C", "2i", 0.2708, 0.128, 0.836], ["C", "2i", 0.2995, 0.8488, 0.7867], ["C", "2i", 0.3034, 0.756, 0.8953], ["C", "2i", 0.2984, 0.2737, 0.3651], ["C", "2i", 0.3245, 0.4943, 0.3776], ["C", "2i", 0.3846, 0.6329, 0.0745], ["C", "2i", 0.4027, 0.0753, 0.7273], ["C", "2i", 0.401, 0.1212, 0.3702], ["C", "2i", 0.421, 0.3552, 0.3828], ["C", "2i", 0.4396, 0.7256, 0.9783], ["C", "2i", 0.4825, 0.916, 0.7464], ["H", "2i", -0.011, 0.2703, 0.3312], ["H", "2i", 0.0427, 0.6652, 0.3613], ["H", "2i", 0.1338, 0.5218, 0.1248], ["H", "2i", 0.1118, 0.081, 0.4687], ["H", "2i", 0.1771, 0.4813, 0.6687], ["H", "2i", 0.1507, 0.0985, 0.6463], ["H", "2i", 0.3996, 0.1164, 0.1928], ["H", "2i", 0.4293, 0.7755, 0.3002], ["H", "2i", 0.4136, 0.6885, 0.5979], ["H", "2i", 0.4713, 0.5957, 0.1484], ["H", "2i", 0.4274, 0.2301, 0.0294], ["H", "2i", 0.4758, 0.9111, 0.5714], ["O", "2i", 0.1007, 0.8676, 0.4176], ["O", "2i", 0.1551, 0.873, 0.7266], ["O", "2i", 0.2781, 0.1331, 0.6374], ["N", "2i", 0.2399, 0.0453, 0.4098], ["N", "2i", 0.4069, 0.8771, 0.2972], ["S", "2i", 0.1078, 0.6675, 0.9377], ["F", "2i", 0.0701, 0.1138, 0.8508], ["F", "2i", 0.2538, 0.2627, 0.8277], ["F", "2i", 0.3614, 0.0618, 0.9309], ["F", "2i", 0.4463, 0.5743, 0.3912]], "relaxed_in": "r²SCAN+rVV10", "before_relaxation": {"source": "a measured one from the Crystallography Open Database", "space_group": "P-1", "cell": {"a": 6.603, "b": 10.454, "c": 12.491, "alpha": 77.14, "beta": 78.94, "gamma": 72.84}, "sites": [["C", "2i", 0.0068, 0.4715, 0.3409], ["C", "2i", 0.0961, 0.3334, 0.343], ["C", "2i", 0.1254, 0.5534, 0.3579], ["C", "2i", 0.1989, 0.5998, 0.056], ["C", "2i", 0.2431, 0.9299, 0.3826], ["C", "2i", 0.2862, 0.1236, 0.8318], ["C", "2i", 0.2979, 0.8487, 0.7837], ["C", "2i", 0.3001, 0.7568, 0.8906], ["C", "2i", 0.3048, 0.2735, 0.3649], ["C", "2i", 0.3329, 0.4913, 0.3767], ["C", "2i", 0.3737, 0.6372, 0.0655], ["C", "2i", 0.4045, 0.0732, 0.725], ["C", "2i", 0.4048, 0.1215, 0.371], ["C", "2i", 0.4256, 0.3543, 0.3831], ["C", "2i", 0.4332, 0.7276, 0.9699], ["C", "2i", 0.4813, 0.9163, 0.742], ["H", "2i", 0.014, 0.2793, 0.3292], ["H", "2i", 0.0655, 0.6482, 0.3566], ["H", "2i", 0.1369, 0.5394, 0.112], ["H", "2i", 0.138, 0.0759, 0.46], ["H", "2i", 0.1375, 0.4893, 0.6722], ["H", "2i", 0.178, 0.097, 0.6497], ["H", "2i", 0.4138, 0.1167, 0.2034], ["H", "2i", 0.428, 0.793, 0.3064], ["H", "2i", 0.432, 0.6846, 0.6005], ["H", "2i", 0.4474, 0.6065, 0.1286], ["H", "2i", 0.4477, 0.236, 0.0385], ["H", "2i", 0.488, 0.9089, 0.5757], ["O", "2i", 0.1018, 0.8696, 0.4213], ["O", "2i", 0.1549, 0.8718, 0.7265], ["O", "2i", 0.2727, 0.1318, 0.6413], ["N", "2i", 0.2418, 0.0465, 0.411], ["N", "2i", 0.4077, 0.8778, 0.3051], ["S", "2i", 0.1018, 0.672, 0.9335], ["F", "2i", 0.0904, 0.1036, 0.8565], ["F", "2i", 0.2615, 0.2584, 0.8222], ["F", "2i", 0.3894, 0.0627, 0.9192], ["F", "2i", 0.4558, 0.5709, 0.3895]]}}, "values": {"formation_energy_eV_per_atom": -0.419, "energy_above_hull_meV_per_atom": 273, "cohesive_energy_eV_per_atom": 5.05, "band_gap_eV": 2.78, "gap_is_direct": false, "least_direct_gap_eV": 2.81, "density_g_per_cm3": 1.71, "volume_Å3_per_atom": 9.94, "magnetic_order": "none", "covalent_groups_of_non_metals_per_formula_unit": {"C16H12F4N2O3S": 1}, "dimensions_of_bonding": 0, "is_polar": false, "nearest_neighbours_Å": {"H–O": 0.98, "H–N": 1.01, "C–H": 1.08, "C–O": 1.23, "C–F": 1.34, "C–C": 1.37, "C–S": 1.7}, "neighbours": {"C1, C2, C3, C11, C14 and C15": "1 H at 1.08 to 1.09 Å and 2 C at 1.37 to 1.40 Å (C–C–C 112 to 121°)", "C4": "1 H at 1.08 Å, 1 C at 1.37 Å and 1 S at 1.70 Å (C–C–S 112°)", "C5": "1 O at 1.24 Å and 2 N at 1.34 and 1.38 Å", "C6": "3 F (2 at 1.34 and 1 at 1.35 Å) and 1 C at 1.54 Å", "C7": "1 O at 1.23 Å and 2 C at 1.45 and 1.51 Å", "C8": "2 C at 1.38 and 1.45 Å (130° apart) and 1 S at 1.73 Å", "C9": "3 C (1 at 1.39, 1 at 1.40 and 1 at 1.51 Å)", "C10": "1 F at 1.36 Å and 2 C at 1.38 Å", "C12": "1 O at 1.40 Å, 1 N at 1.43 Å and 2 C at 1.54 and 1.55 Å", "C13": "1 H at 1.10 Å, 1 N at 1.45 Å and 2 C at 1.51 and 1.54 Å", "C16": "1 H at 1.09 Å and 3 C (1 at 1.51, 1 at 1.54 and 1 at 1.55 Å)", "H1, H2, H3, H5, H7, H9, H10, H11 and H12": "1 C at 1.08 to 1.10 Å", "H4": "1 N at 1.03 Å, facing 1 O at 1.81 Å (N–H···O 175°)", "H6": "1 O at 0.98 Å, facing 1 O at 1.85 Å (O–H···O 141°)", "H8": "1 N at 1.01 Å, facing 1 F at 2.12 Å (N–H···F 152°)", "O1 and O2": "1 C at 1.23 to 1.24 Å", "O3": "1 H at 0.98 Å and 1 C at 1.40 Å", "N1 and N2": "1 H at 1.01 to 1.03 Å and 2 C at 1.34 to 1.45 Å (C–N–C 119 to 126°)", "S": "2 C at 1.70 and 1.73 Å (92° apart)", "F1, F2, F3 and F4": "1 C at 1.34 to 1.36 Å"}, "lowest_mixture_of_other_formulas": [{"formula": "C", "share_of_atoms": 0.395}, {"formula": "NH4HF2", "space_group": "Pmna", "share_of_atoms": 0.351, "formation_energy_eV_per_atom": -1.183, "structure_is_from": "the Materials Project"}, {"formula": "(H3O)F", "space_group": "Pnma", "share_of_atoms": 0.088, "formation_energy_eV_per_atom": -1.363, "structure_is_from": "the Materials Project"}, {"formula": "NH4HCO3", "space_group": "Pccn", "share_of_atoms": 0.088, "formation_energy_eV_per_atom": -0.965, "structure_is_from": "the Materials Project"}, {"formula": "CO2", "space_group": "Pa-3", "share_of_atoms": 0.053, "formation_energy_eV_per_atom": -1.384, "structure_is_from": "the Materials Project"}, {"formula": "S", "share_of_atoms": 0.026}], "energy_above_that_mixture_meV_per_atom": 273}, "measured": ["Measured at 113 K: a = 6.603 Å, b = 10.454 Å, c = 12.491 Å, α = 77.14°, β = 78.94° and γ = 72.84° (He et al., Acta Crystallographica E, 2011; COD 2229778). The relaxed volume is 5.1% smaller. In the measured cell, the relaxed fractional coordinates put every atom but H within 0.22 Å of its measured place, and every H within 0.31 Å. A measured place of H is often rough, above all where it was found with X-rays, which hardly see H and put it too near the atom that it is bonded to."], "notes_on_the_results": {"notes": ["DFT reaches this structure both by itself and after a learned potential has taken the relaxation's first steps. No distortion of lower symmetry was looked for, except any that an order of spins or orbitals brings, so the crystal may be unstable against one.", "Its volume ends 5% smaller than in the measured structure from which it began. The calculation leaves out thermal and zero-point expansion.", "The strongest bonds, judged by their lengths, form separate C₁₆H₁₂O₃N₂SF₄ groups, and the shortest contact between those is H–O at 1.81 Å. Between atoms other than H it is F–F at 2.55 Å.", "No moments survive from a start with parallel spins.", "The band gap is indirect, from the zone-boundary point k = (0, 0.5, 0.5) to the zone-boundary point k = (0.5, 0, 0.5). The least direct gap lies at the zone-boundary point k = (0.5, 0, 0). Here k is in the reciprocal axes of the conventional cell."]}, "run_times": {"relaxation_and_ground_state": ["The learned potential PET-MAD, first guess at the structure, which DFT may not use (76 atoms): 40 s on 4 vCPUs (AMD EPYC).", "r²SCAN+rVV10 single point, 2 runs (76 atoms, spin-polarised): 21 s (18 k-points) and 28 s (16 k-points) on 16 vCPUs (Intel Xeon).", "r²SCAN+rVV10 relaxation, 3 runs (76 atoms): from 17 s (60 k-points, 2 steps) to 1.9 min (16 k-points, 15 steps) on 16 vCPUs, summing to 2.6 min.", "r²SCAN+rVV10 single point with band energies, 3 runs (76 atoms, 18 k-points): from 22 s (bands at 61 k-points) to 27 s (bands at 67 k-points) on 16 vCPUs, summing to 72 s.", "Together these used 77 vCPU-minutes."]}}